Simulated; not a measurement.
{"formula": "Hg2CdSe2S", "space_group": "Cmc2_1", "property": "piezoelectric response", "method": {"name": "r²SCAN+rVV10, from the Berry phases and stresses of strained cells, the Born charges and the vibrations at Γ, at 0 K, with the response to a field in r²SCAN", "program": "dft", "known_error": "In our tests of r²SCAN on three crystals like wurtzite, d₃₃ was 2 to 20% from the measured one, and a soft crystal's coefficients, or those whose electrons' and atoms' parts largely cancel, can be much further off."}, "notes": ["The coefficients are the independent ones of one domain, in Voigt's notation, with x along a and y in the plane of a and b. e is for a held strain, and d for a free crystal.", "The values leave out spin–orbit coupling."], "caution": "Some of these results are doubtful; see the notes after them.", "structure": {"cell": {"a": 12.823, "b": 7.397, "c": 6.99}, "sites": [["Hg", "8b", 0.1622, 0.1732, 0], ["Cd", "4a", 0, 0.3433, 0.4815], ["Se", "8b", 0.1637, 0.1685, 0.618], ["S", "4a", 0, 0.3398, 0.1191]], "relaxed_in": "r²SCAN+rVV10", "starting_structure": "a calculated one from the Alexandria database"}, "values": {"largest_longitudinal_e_C_per_m2": null, "largest_longitudinal_d_pC_per_N": null, "largest_shear_d_pC_per_N": null, "size_of_hydrostatic_d_pC_per_N": null, "largest_longitudinal_g_mV_m_per_N": null, "largest_thickness_coupling_k2_percent": null, "largest_shear_thickness_coupling_k2_percent": null, "largest_clamped_film_e31f_C_per_m2": null, "largest_harvesting_figure_GPa": null, "e_C_per_m2": null, "d_pC_per_N": null}, "ground_state": {"method": "r²SCAN+rVV10", "program": "dft", "energy_above_hull_meV_per_atom": 39, "magnetic_order": "none"}, "notes_on_the_results": {"notes": ["The numbers that follow are only as calculated, and are too unsure to count as results. In r²SCAN+rVV10 the gap is only 0.09 eV, under our limit of 0.1 eV, below which the response to a field may not be converged.", "Piezoelectric stress coefficients, with x along a and y in the plane of a and b: e₁₅ = 0.18, e₂₄ = 0.17, e₃₁ = 0.29, e₃₂ = 0.23 and e₃₃ = −0.38 C/m². Strain coefficients, for a free crystal, as calculated but too unsure to count: d₁₅ = 17.4, d₂₄ = 15.6, d₃₁ = 6.4, d₃₂ = 4.2 and d₃₃ = −9.5 pC/N.", "Elastic constants, with the atoms free and no field: C₁₁ = 74.9, C₁₂ = 50.4, C₁₃ = 42.0, C₂₂ = 74.6, C₂₃ = 42.2, C₃₃ = 87.1, C₄₄ = 11.1, C₅₅ = 10.6 and C₆₆ = 12.2 GPa.", "The longitudinal e is largest in size along c, at −0.38 C/m². Of that, +0.99 comes from the electrons with the atoms held, and −1.37 from the atoms' shifts, to which the vibration at 136 cm⁻¹ (73% Se and 17% Hg, by kinetic energy) gives −1.04.", "A plate's most nearly longitudinal thickness vibration has a coupling k² of up to 1.0%, with the plate's normal along c. Along it, the static permittivity with the cell held is 18.9, and the stiffness against stretching is 87 GPa. A shear thickness vibration's k² is up to 2.9%, with the normal along (x, y, z) = (0.52, 0.00, 0.86). Its motion is along (x, y, z) = (0.91, 0.00, −0.42), with an e of 0.29 C/m² in size and a stiffness at zero field of 16.8 GPa. The static permittivity along that normal is 18.5.", "In a film that its substrate holds in the plane, the transverse coefficient e₃₁,f, which is the charge on its faces for a stretch in the plane, is up to 0.48 C/m² in size, with the film's normal along c. With that normal, e₃₁,f is +0.48 C/m² for a stretch along (x, y, z) = (1.00, 0.00, 0.00), against +0.42 for one across that. Of the +0.48, −0.93 comes from the electrons with the atoms held, and +1.41 from the atoms' shifts, to which the vibration at 136 cm⁻¹ (73% Se and 17% Hg, by kinetic energy) gives +0.91. The harvesting figure e₃₁,f²/ε is up to 1.3 GPa, with the normal along c, where the film's relative permittivity is 19.1.", "In size, the largest longitudinal d is 9.5 pC/N, along c. The largest voltage coefficient g of a plate with electrodes on its faces, which is d over the free crystal's permittivity, both along its normal, is 54.7 mV m/N, along c. The largest shear coefficient of any cut is 17.4 pC/N in size, with the field along a, and the shear in a plane that contains the field. The hydrostatic coefficient, which is the polarisation that an equal pressure on all sides gives, is 1.1 pC/N in size. For a field along the polar axis, in whichever sense gives the larger result, the least of the three principal strain coefficients is −6.4 pC/N.", "The electrons' and the atoms' parts largely cancel, so e and the figures that follow from it are rough.", "The remaining notes are on the crystal's structure and ground state.", "In r²SCAN+rVV10, a gap as narrow as this crystal's is often half the real one, or less."]}, "run_times": {"this_property": ["r²SCAN+rVV10 finite-difference Γ-point phonons with their ground state (12 atoms, 120 k-points): 4.2 min on 16 vCPUs (AMD EPYC).", "r²SCAN DFPT permittivity and Born charges with their ground state (12 atoms, 120 k-points, 9×9×9 k-mesh for the density and further k-points of its own for the field's response): 5.8 min on 16 vCPUs (AMD EPYC).", "r²SCAN+rVV10 single point with Berry-phase polarisation, 7 runs (12 atoms, 252 k-points): 1.7 to 2.8 min each on 16 vCPUs (AMD EPYC), summing to 15 min.", "Together these used 6.7 vCPU-hours."]}}